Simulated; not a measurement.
{"material": "HfZn₂ on Si(111)", "family": "metallic compounds on silicon and germanium", "design": {"semiconductor": "Si", "face": "(111)", "contact": "HfZn2"}, "name": "HfZn₂ on Si(111)", "semiconductor": "Si", "semiconductor_face": "(111)", "contact": "HfZn2", "contact_structure": "relaxed from COD 7221109", "contact_space_group": "Fd-3m", "spin": "none, so any magnetic order is left out", "terminating_element": null, "segregated_element": null, "method": "Periodic cells of alternating semiconductor and contact, each with two interfaces and its own orientation of the contact, which takes the strain. The learned potential PET-MAD chose each cell's endings and arrangement. Our DFT code then relaxed all but the semiconductor's middle in r²SCAN (PAW, 480 eV). A barrier joins r²SCAN's Fermi level to the bulk's HSE06 band edges through the electrostatic potential in that middle, with spin–orbit coupling in the valence edge. It and the interface energy are means of the cell's two interfaces. The interface energy is against the bulk semiconductor and the strained contact, whose strain energy is the learned potential's, at the chemical potentials given, which are in the middle of any range that is left free, and against the pure element for any added atoms. That with no reservoir has each cell at the potentials that favour it least, of those that the two crystals allow. A relaxation has settled once its forces are under 0.12 eV/Å and the next step promises under 0.03 eV, or once they are under 0.35 eV/Å and two steps have gained under 0.03 eV.", "check_against_measurements": {"summary": "This method failed its comparison with measurements on such contacts. Against published barriers of 12 compound contacts on Si and Ge, half of them sputtered nitrides and most with one reading, it was 0.30 eV off (root mean square). The difference between two contacts was 0.36 eV off, which is worse than the 0.26 eV of predicting none, and had the right sign in only 7 of 18 pairs that differ by 0.2 eV or more. Three of the nitrides, including the worst miss, had an amorphous layer at the interface, which the calculation lacks, but it fails without them too. SiGe and interface energies are unchecked. So these values are this method's, and aren't known to be a real contact's.", "properties": {}}, "notes": ["every interface is clean and at 0 K; the search lets the outer 3 to 4 Å of each crystal mix, which for a reactive metal can take up most or all of the contact, as that may be only 11 Å thick", "the search is short and can miss the lowest arrangement, and the barriers have no image lowering or band bending", "the k-mesh is shifted to leave out the zone's centre, so states at a band's very edge aren't sampled; a negative barrier means that the Fermi level lies in the band, and its size is rough", "VASP supplied the band edges' small steps from the k-mesh to the true extrema, and the spin–orbit shift"], "caution": "Some of these results are doubtful; see the notes after them.", "electron_barrier_eV": 0.44, "hole_barrier_eV": 0.68, "hse06_band_gap_eV": 1.12, "interface_energy_J_per_m2": 0.5, "interface_energy_with_no_reservoir_J_per_m2": 0.76, "values_are": "means over the cells", "cells_without_a_result": 0, "barrier_standard_error_eV": 0.14, "barrier_standard_error_is": "from these cells' scatter", "chemical_potentials_against_the_elements_eV": {"Si": 0.0, "Hf": -0.38, "Zn": -0.19}, "cells": [{"contact_face": "(111)", "contact_strains_percent": [-1.2, -1.2], "area_angstrom2": 89.7, "formula": "Hf31Si108Zn47", "electron_barrier_eV": 0.3, "hole_barrier_eV": 0.82, "interface_energy_J_per_m2": 0.46, "rough_electron_barriers_at_the_semiconductors_upper_and_lower_faces_from_the_field_in_its_middle_eV": [0.4, 0.2], "depth_of_the_deepest_atom_whose_bonding_differs_from_the_bulks_angstrom": 4.0, "k_mesh": [4, 4, 1], "largest_force_eV_per_angstrom": 0.05, "relaxation_settled": true, "thickest_mixed_layer_angstrom": 2.4, "contact_atoms": 78, "contact_atoms_over_3.6_angstrom_from_the_semiconductors": 45, "structure_from_the_learned_potential": {"lattice_angstrom": [[-1.923, 9.993, 0.0], [-7.693, -6.662, 0.0], [0.049, 1.998, 37.269]], "species": ["Hf", "Hf", "Hf", "Hf", "Zn", "Zn", "Zn", "Zn", "Zn", "Zn", "Zn", "Zn", "Zn", "Zn", "Zn", "Zn", "Hf", "Hf", "Hf", "Hf", "Si", "Si", "Si", "Si", "Si", "Si", "Si", "Si", "Si", "Si", "Si", "Si", "Hf", "Si", "Hf", "Si", "Si", "Si", "Si", "Si", "Si", "Si", "Si", "Si", "Si", "Si", "Si", "Si", "Si", "Si", "Si", "Si", "Si", "Si", "Si", "Si", "Si", "Si", "Si", "Si", "Si", "Si", "Si", "Si", "Si", "Si", "Si", "Si", "Si", "Si", "Si", "Si", "Si", "Si", "Si", "Si", "Si", "Si", "Si", "Si", "Si", "Si", "Si", "Si", "Si", "Si", "Si", "Si", "Si", "Si", "Si", "Si", "Si", "Si", "Si", "Si", "Si", "Si", "Si", "Si", "Si", "Si", "Si", "Si", "Si", "Si", "Si", "Si", "Si", "Si", "Si", "Si", "Si", "Si", "Si", "Si", "Si", "Si", "Si", "Hf", "Si", "Si", "Si", "Si", "Si", "Si", "Si", "Si", "Si", "Si", "Hf", "Hf", "Hf", "Hf", "Si", "Zn", "Zn", "Zn", "Hf", "Hf", "Hf", "Hf", "Zn", "Zn", "Zn", "Zn", "Zn", "Zn", "Zn", "Zn", "Zn", "Zn", "Zn", "Zn", "Hf", "Hf", "Hf", "Hf", "Zn", "Zn", "Zn", "Zn", "Hf", "Hf", "Hf", "Hf", "Zn", "Zn", "Zn", "Zn", "Zn", "Zn", "Zn", "Zn", "Zn", "Zn", "Zn", "Zn", "Hf", "Hf", "Hf", "Hf", "Zn", "Zn", "Zn", "Zn"], "cartesian_positions_angstrom": [[-1.751, 8.535, -15.77], [-0.782, 3.55, -15.769], [-4.637, 0.189, -15.76], [-5.615, 5.211, -15.727], [-7.51, 3.517, -14.35], [-2.664, 1.842, -14.348], [-7.033, 1.048, -14.347], [-0.343, 1.034, -14.318], [-3.188, 4.404, -14.324], [-5.153, 2.726, -14.319], [-6.045, -3.916, -14.293], [-3.668, 6.841, -14.284], [-1.292, 6.031, -14.24], [-2.244, -0.59, -14.227], [-6.54, -1.474, -14.199], [-4.168, -2.305, -14.125], [-1.709, 8.552, -12.614], [-4.704, 0.345, -12.595], [-0.785, 3.488, -12.565], [-5.698, 4.995, -12.404], [-3.512, 2.876, -12.316], [-6.638, -5.392, -12.254], [-6.79, 2.256, -12.152], [-1.585, 5.952, -11.772], [-3.854, 6.867, -11.808], [-2.25, -0.75, -11.737], [-6.345, -1.552, -11.712], [-5.94, -3.698, -10.8], [-7.485, 0.409, -10.736], [-0.406, 0.337, -10.571], [-5.306, 2.874, -10.502], [-1.822, 2.294, -10.383], [-3.913, -2.155, -10.242], [-3.729, 0.91, -10.289], [-3.38, 4.673, -10.232], [-3.846, 6.686, -8.397], [-5.845, -3.387, -8.384], [-7.68, 0.076, -8.356], [-0.03, -0.0, -8.257], [-5.787, 3.282, -8.23], [-1.891, 3.307, -8.194], [-3.857, -0.007, -8.14], [-7.676, -2.163, -7.516], [-1.939, 7.769, -7.497], [-7.707, 4.428, -7.485], [-3.878, -2.312, -7.481], [-3.889, 4.453, -7.459], [-5.792, 1.087, -7.412], [-1.92, 1.087, -7.391], [-7.693, -2.221, -5.104], [-1.923, 7.773, -5.104], [-5.77, 1.11, -5.104], [-7.693, 4.442, -5.104], [-1.923, 1.11, -5.104], [-3.846, 4.442, -5.104], [-3.846, -2.221, -5.104], [-5.77, -1.11, -4.318], [-7.693, 2.221, -4.318], [-3.846, 2.221, -4.318], [-5.77, 5.552, -4.318], [-7.693, -4.442, -4.318], [-1.923, 5.552, -4.318], [-1.923, -1.11, -4.318], [-5.77, -1.11, -1.963], [-7.693, 2.221, -1.963], [-3.846, 2.221, -1.963], [-5.77, 5.552, -1.963], [-7.693, -4.442, -1.963], [-1.923, 5.552, -1.963], [-1.923, -1.11, -1.963], [-3.846, 0.0, -1.178], [-5.77, 3.331, -1.178], [-1.923, 3.331, -1.178], [-3.846, 6.662, -1.178], [-5.77, -3.331, -1.178], [-7.693, 0.0, -1.178], [-1.923, 9.993, -1.178], [-3.846, 0.0, 1.178], [-5.77, 3.331, 1.178], [-1.923, 3.331, 1.178], [-3.846, 6.662, 1.178], [-5.77, -3.331, 1.178], [-7.693, 0.0, 1.178], [-1.923, 9.993, 1.178], [-1.923, 1.11, 1.963], [-3.846, 4.442, 1.963], [-7.693, -2.221, 1.963], [-1.923, 7.773, 1.963], [-3.846, -2.221, 1.963], [-5.77, 1.11, 1.963], [-7.693, 4.442, 1.963], [-1.923, 1.11, 4.318], [-3.846, 4.442, 4.318], [-7.693, -2.221, 4.318], [-1.923, 7.773, 4.318], [-3.846, -2.221, 4.318], [-5.77, 1.11, 4.318], [-7.693, 4.442, 4.318], [-7.693, -4.442, 5.104], [-1.923, 5.552, 5.104], [-5.77, -1.11, 5.104], [-7.693, 2.221, 5.104], [-1.923, -1.11, 5.104], [-3.846, 2.221, 5.104], [-5.77, 5.552, 5.104], [-1.832, -1.079, 7.408], [-1.838, 5.603, 7.455], [-5.74, -1.143, 7.463], [-7.758, 2.236, 7.43], [-5.782, 5.551, 7.484], [-3.917, 2.213, 7.489], [-7.762, -4.43, 7.511], [-3.794, 6.632, 8.231], [-2.034, 3.401, 8.242], [-3.814, -0.037, 8.251], [-7.576, 0.071, 8.318], [-5.81, -3.369, 8.334], [-5.88, 3.317, 8.299], [-7.613, -6.59, 8.478], [-1.771, -1.149, 10.004], [-2.664, 3.78, 10.517], [-6.913, 3.018, 10.515], [-5.466, -4.391, 10.553], [-6.737, 0.493, 10.567], [-3.2, 6.322, 10.597], [-7.934, -3.606, 10.673], [-4.996, 4.698, 10.707], [-4.184, -0.288, 10.636], [-6.056, -1.983, 10.685], [-2.268, 1.327, 10.726], [-7.434, -6.076, 11.581], [-8.489, -1.183, 11.818], [-4.595, 2.202, 11.893], [-3.65, -2.786, 11.886], [-2.611, 7.901, 12.375], [-6.532, 4.4, 12.636], [-1.685, 2.735, 12.665], [-5.58, -0.546, 12.672], [-7.534, 1.656, 12.907], [-6.497, -3.371, 13.032], [-2.65, -0.052, 13.026], [-3.623, 4.985, 13.071], [-4.094, 7.484, 14.578], [-1.705, 6.661, 14.58], [-2.188, 9.152, 14.595], [-5.554, 3.299, 14.632], [-3.163, 2.475, 14.64], [-1.219, 4.162, 14.634], [-6.014, 5.822, 14.636], [-7.969, 4.13, 14.635], [-5.085, 0.835, 14.64], [-7.028, -0.84, 14.634], [-4.579, -1.685, 14.655], [-0.738, 1.632, 14.666], [-3.626, 4.987, 16.196], [-7.491, 1.648, 16.169], [-2.67, -0.015, 16.201], [-6.514, -3.348, 16.195], [-7.479, -6.132, 16.733], [-3.62, -2.788, 16.728], [-8.442, -1.121, 16.724], [-4.596, 2.206, 16.73], [-1.707, 2.763, 17.252], [-5.557, -0.566, 17.246], [-2.667, 7.76, 17.242], [-6.512, 4.422, 17.237], [-6.994, -4.732, 18.823], [-3.15, -1.399, 18.845], [-7.957, 0.266, 18.825], [-4.108, 3.593, 18.818], [-1.23, 0.261, 18.846], [-5.07, -3.063, 18.828], [-2.185, 5.266, 18.819], [-6.035, 1.926, 18.83], [-8.438, 2.76, 18.83], [-4.588, 6.1, 18.825], [-7.473, -2.229, 18.819], [-3.63, 1.094, 18.843], [-1.706, 2.762, 20.378], [-5.554, -0.572, 20.391], [-2.678, 7.758, 20.397], [-6.509, 4.428, 20.343], [-7.48, 1.622, 20.935], [-3.632, 4.978, 20.894], [-6.52, -3.326, 20.902], [-2.686, -0.015, 20.967]]}, "structure_relaxed_in_r2scan": {"lattice_angstrom": [[-1.923, 9.993, 0.0], [-7.693, -6.662, 0.0], [0.062, 2.052, 37.303]], "species": ["Hf", "Hf", "Hf", "Hf", "Zn", "Zn", "Zn", "Zn", "Zn", "Zn", "Zn", "Zn", "Zn", "Zn", "Zn", "Zn", "Hf", "Hf", "Hf", "Hf", "Si", "Si", "Si", "Si", "Si", "Si", "Si", "Si", "Si", "Si", "Si", "Si", "Hf", "Si", "Hf", "Si", "Si", "Si", "Si", "Si", "Si", "Si", "Si", "Si", "Si", "Si", "Si", "Si", "Si", "Si", "Si", "Si", "Si", "Si", "Si", "Si", "Si", "Si", "Si", "Si", "Si", "Si", "Si", "Si", "Si", "Si", "Si", "Si", "Si", "Si", "Si", "Si", "Si", "Si", "Si", "Si", "Si", "Si", "Si", "Si", "Si", "Si", "Si", "Si", "Si", "Si", "Si", "Si", "Si", "Si", "Si", "Si", "Si", "Si", "Si", "Si", "Si", "Si", "Si", "Si", "Si", "Si", "Si", "Si", "Si", "Si", "Si", "Si", "Si", "Si", "Si", "Si", "Si", "Si", "Si", "Si", "Si", "Si", "Si", "Hf", "Si", "Si", "Si", "Si", "Si", "Si", "Si", "Si", "Si", "Si", "Hf", "Hf", "Hf", "Hf", "Si", "Zn", "Zn", "Zn", "Hf", "Hf", "Hf", "Hf", "Zn", "Zn", "Zn", "Zn", "Zn", "Zn", "Zn", "Zn", "Zn", "Zn", "Zn", "Zn", "Hf", "Hf", "Hf", "Hf", "Zn", "Zn", "Zn", "Zn", "Hf", "Hf", "Hf", "Hf", "Zn", "Zn", "Zn", "Zn", "Zn", "Zn", "Zn", "Zn", "Zn", "Zn", "Zn", "Zn", "Hf", "Hf", "Hf", "Hf", "Zn", "Zn", "Zn", "Zn"], "cartesian_positions_angstrom": [[-1.763, 8.48, -15.773], [-0.784, 3.508, -15.729], [-4.64, 0.156, -15.754], [-5.623, 5.169, -15.733], [-7.529, 3.448, -14.416], [-2.668, 1.801, -14.363], [-7.037, 0.995, -14.329], [-0.332, 0.98, -14.31], [-3.197, 4.357, -14.296], [-5.164, 2.692, -14.298], [-6.044, -3.946, -14.284], [-3.662, 6.804, -14.308], [-1.283, 5.982, -14.216], [-2.253, -0.613, -14.21], [-6.524, -1.505, -14.169], [-4.157, -2.338, -14.057], [-1.711, 8.497, -12.597], [-4.712, 0.336, -12.59], [-0.743, 3.406, -12.5], [-5.749, 4.99, -12.408], [-3.466, 2.836, -12.314], [-6.553, -5.479, -12.271], [-6.784, 2.31, -12.192], [-1.528, 5.89, -11.736], [-3.875, 6.832, -11.869], [-2.243, -0.801, -11.71], [-6.409, -1.515, -11.68], [-5.984, -3.678, -10.83], [-7.531, 0.508, -10.735], [-0.417, 0.327, -10.594], [-5.255, 2.874, -10.541], [-1.856, 2.305, -10.33], [-3.962, -2.144, -10.266], [-3.671, 0.81, -10.299], [-3.376, 4.687, -10.243], [-3.841, 6.723, -8.416], [-5.861, -3.388, -8.414], [-7.678, 0.093, -8.365], [-0.016, 0.019, -8.269], [-5.771, 3.305, -8.262], [-1.91, 3.326, -8.165], [-3.843, -0.03, -8.127], [-7.67, -2.156, -7.515], [-1.934, 7.784, -7.499], [-7.694, 4.444, -7.488], [-3.874, -2.341, -7.473], [-3.896, 4.508, -7.448], [-5.772, 1.105, -7.419], [-1.912, 1.089, -7.389], [-7.693, -2.221, -5.104], [-1.923, 7.773, -5.104], [-5.77, 1.11, -5.104], [-7.693, 4.442, -5.104], [-1.923, 1.11, -5.104], [-3.846, 4.442, -5.104], [-3.846, -2.221, -5.104], [-5.77, -1.11, -4.318], [-7.693, 2.221, -4.318], [-3.846, 2.221, -4.318], [-5.77, 5.552, -4.318], [-7.693, -4.442, -4.318], [-1.923, 5.552, -4.318], [-1.923, -1.11, -4.318], [-5.77, -1.11, -1.963], [-7.693, 2.221, -1.963], [-3.846, 2.221, -1.963], [-5.77, 5.552, -1.963], [-7.693, -4.442, -1.963], [-1.923, 5.552, -1.963], [-1.923, -1.11, -1.963], [-3.846, 0.0, -1.178], [-5.77, 3.331, -1.178], [-1.923, 3.331, -1.178], [-3.846, 6.662, -1.178], [-5.77, -3.331, -1.178], [-7.693, 0.0, -1.178], [-1.923, 9.993, -1.178], [-3.846, 0.0, 1.178], [-5.77, 3.331, 1.178], [-1.923, 3.331, 1.178], [-3.846, 6.662, 1.178], [-5.77, -3.331, 1.178], [-7.693, 0.0, 1.178], [-1.923, 9.993, 1.178], [-1.923, 1.11, 1.963], [-3.846, 4.442, 1.963], [-7.693, -2.221, 1.963], [-1.923, 7.773, 1.963], [-3.846, -2.221, 1.963], [-5.77, 1.11, 1.963], [-7.693, 4.442, 1.963], [-1.923, 1.11, 4.318], [-3.846, 4.442, 4.318], [-7.693, -2.221, 4.318], [-1.923, 7.773, 4.318], [-3.846, -2.221, 4.318], [-5.77, 1.11, 4.318], [-7.693, 4.442, 4.318], [-7.693, -4.442, 5.104], [-1.923, 5.552, 5.104], [-5.77, -1.11, 5.104], [-7.693, 2.221, 5.104], [-1.923, -1.11, 5.104], [-3.846, 2.221, 5.104], [-5.77, 5.552, 5.104], [-1.786, -1.072, 7.406], [-1.82, 5.612, 7.457], [-5.71, -1.11, 7.458], [-7.746, 2.272, 7.419], [-5.773, 5.563, 7.474], [-3.901, 2.226, 7.492], [-7.735, -4.416, 7.509], [-3.78, 6.634, 8.212], [-2.013, 3.405, 8.239], [-3.772, -0.015, 8.276], [-7.563, 0.101, 8.306], [-5.79, -3.327, 8.316], [-5.868, 3.334, 8.304], [-7.584, -6.56, 8.5], [-1.752, -1.166, 10.016], [-2.719, 3.784, 10.5], [-6.934, 2.949, 10.534], [-5.47, -4.373, 10.552], [-6.724, 0.522, 10.568], [-3.23, 6.307, 10.579], [-7.916, -3.587, 10.69], [-5.01, 4.654, 10.66], [-4.207, -0.324, 10.64], [-6.064, -1.985, 10.693], [-2.302, 1.327, 10.675], [-7.404, -6.062, 11.481], [-8.472, -1.183, 11.784], [-4.585, 2.175, 11.935], [-3.649, -2.807, 11.908], [-2.618, 7.862, 12.386], [-6.531, 4.376, 12.626], [-1.685, 2.724, 12.641], [-5.583, -0.552, 12.695], [-7.547, 1.632, 12.916], [-6.484, -3.39, 13.034], [-2.64, -0.069, 12.98], [-3.605, 4.961, 13.063], [-4.096, 7.468, 14.56], [-1.705, 6.632, 14.581], [-2.186, 9.138, 14.605], [-5.54, 3.282, 14.621], [-3.152, 2.459, 14.639], [-1.214, 4.146, 14.631], [-6.007, 5.801, 14.649], [-7.959, 4.121, 14.657], [-5.066, 0.813, 14.67], [-7.019, -0.86, 14.653], [-4.57, -1.704, 14.665], [-0.736, 1.618, 14.653], [-3.617, 4.985, 16.208], [-7.489, 1.641, 16.18], [-2.664, -0.023, 16.195], [-6.507, -3.361, 16.189], [-7.478, -6.135, 16.74], [-3.606, -2.792, 16.737], [-8.432, -1.126, 16.737], [-4.582, 2.213, 16.741], [-1.702, 2.755, 17.27], [-5.543, -0.575, 17.284], [-2.668, 7.75, 17.255], [-6.512, 4.412, 17.262], [-6.991, -4.733, 18.843], [-3.143, -1.405, 18.872], [-7.953, 0.266, 18.86], [-4.101, 3.592, 18.846], [-1.222, 0.262, 18.874], [-5.062, -3.068, 18.847], [-2.18, 5.269, 18.839], [-6.026, 1.925, 18.86], [-8.441, 2.759, 18.854], [-4.582, 6.103, 18.849], [-7.467, -2.229, 18.845], [-3.619, 1.095, 18.865], [-1.687, 2.776, 20.424], [-5.552, -0.566, 20.427], [-2.668, 7.759, 20.442], [-6.49, 4.44, 20.367], [-7.467, 1.633, 20.978], [-3.629, 4.986, 20.934], [-6.518, -3.316, 20.937], [-2.698, -0.005, 21.002]]}}, {"contact_face": "(111)", "contact_strains_percent": [-1.2, -1.2], "area_angstrom2": 89.7, "formula": "Hf34Si112Zn53", "electron_barrier_eV": 0.58, "hole_barrier_eV": 0.54, "interface_energy_J_per_m2": 0.55, "k_mesh": [4, 4, 1], "largest_force_eV_per_angstrom": 0.103, "relaxation_settled": true, "thickest_mixed_layer_angstrom": 1.0, "contact_atoms": 87, "contact_atoms_over_3.6_angstrom_from_the_semiconductors": 60, "structure_from_the_learned_potential": {"lattice_angstrom": [[-1.923, 9.993, 0.0], [-7.693, -6.662, 0.0], [2.152, 6.68, 39.95]], "species": ["Zn", "Zn", "Zn", "Zn", "Zn", "Zn", "Zn", "Zn", "Zn", "Zn", "Zn", "Zn", "Hf", "Hf", "Hf", "Hf", "Zn", "Zn", "Zn", "Zn", "Hf", "Hf", "Hf", "Hf", "Si", "Si", "Si", "Si", "Si", "Si", "Si", "Si", "Si", "Zn", "Hf", "Si", "Si", "Si", "Si", "Si", "Si", "Si", "Si", "Si", "Si", "Si", "Si", "Si", "Si", "Si", "Si", "Si", "Si", "Si", "Si", "Si", "Si", "Si", "Si", "Si", "Si", "Si", "Si", "Si", "Si", "Si", "Si", "Si", "Si", "Si", "Si", "Si", "Si", "Si", "Si", "Si", "Si", "Si", "Si", "Si", "Si", "Si", "Si", "Si", "Si", "Si", "Si", "Si", "Si", "Si", "Si", "Si", "Si", "Si", "Si", "Si", "Si", "Si", "Si", "Si", "Si", "Si", "Si", "Si", "Si", "Si", "Si", "Si", "Si", "Si", "Si", "Si", "Si", "Si", "Si", "Si", "Si", "Si", "Si", "Si", "Si", "Si", "Si", "Si", "Si", "Si", "Si", "Si", "Si", "Hf", "Si", "Si", "Si", "Si", "Si", "Si", "Si", "Si", "Si", "Hf", "Hf", "Hf", "Hf", "Zn", "Zn", "Zn", "Zn", "Hf", "Hf", "Hf", "Hf", "Zn", "Zn", "Zn", "Zn", "Zn", "Zn", "Zn", "Zn", "Zn", "Zn", "Zn", "Zn", "Hf", "Hf", "Hf", "Hf", "Zn", "Zn", "Zn", "Zn", "Hf", "Hf", "Hf", "Hf", "Zn", "Zn", "Zn", "Zn", "Zn", "Zn", "Zn", "Zn", "Zn", "Zn", "Zn", "Zn", "Hf", "Hf", "Hf", "Hf", "Zn", "Zn", "Zn", "Zn", "Hf", "Hf", "Hf", "Hf"], "cartesian_positions_angstrom": [[-3.017, 5.321, -15.647], [-5.423, 6.185, -15.617], [-2.54, 2.814, -15.643], [-3.475, 7.836, -15.634], [-4.472, 1.166, -15.61], [-8.311, -2.166, -15.61], [-2.03, 0.327, -15.622], [-5.898, -2.974, -15.581], [-7.339, 4.514, -15.591], [-6.858, 2.007, -15.58], [-6.393, -0.487, -15.548], [-9.255, 2.836, -15.562], [-3.95, -1.3, -14.066], [-8.789, 0.352, -14.024], [-4.949, 3.677, -14.026], [-7.817, -4.685, -14.014], [-3.896, 6.46, -13.593], [-3.006, 1.37, -13.56], [-6.974, -1.915, -13.474], [-7.754, 3.147, -13.46], [-2.133, 4.082, -13.032], [-4.948, -4.012, -12.894], [-5.826, 0.876, -12.764], [-1.105, -0.818, -12.652], [-4.618, 5.052, -11.706], [-3.126, -2.352, -11.704], [-8.157, 1.505, -11.625], [-4.13, 2.571, -11.658], [-5.384, -1.577, -11.676], [-1.399, 1.641, -11.656], [-1.413, 5.987, -11.442], [-3.56, 0.057, -11.112], [-6.706, -5.412, -11.583], [-6.373, 3.47, -10.831], [-7.475, -2.964, -10.805], [-7.035, -0.257, -10.401], [-9.539, 2.874, -10.329], [-3.405, 6.62, -10.401], [-2.377, 3.333, -10.372], [-5.84, -3.346, -8.48], [-3.808, 0.015, -8.502], [-5.843, 3.361, -8.402], [-7.562, 0.02, -8.136], [-3.85, 6.691, -8.133], [-1.946, 3.351, -8.099], [-9.571, 3.307, -8.079], [-3.93, -2.182, -7.559], [-5.654, 1.175, -7.486], [-7.634, -2.221, -7.443], [-7.665, 4.504, -7.452], [-1.952, 1.066, -7.479], [-3.937, 4.442, -7.46], [-1.874, 7.737, -7.412], [-7.693, -2.221, -5.104], [-1.923, 7.773, -5.104], [-5.77, 1.11, -5.104], [-7.693, 4.442, -5.104], [-1.923, 1.11, -5.104], [-3.846, 4.442, -5.104], [-3.846, -2.221, -5.104], [-5.77, -1.11, -4.318], [-7.693, 2.221, -4.318], [-3.846, 2.221, -4.318], [-5.77, 5.552, -4.318], [-7.693, -4.442, -4.318], [-1.923, 5.552, -4.318], [-1.923, -1.11, -4.318], [-5.77, -1.11, -1.963], [-7.693, 2.221, -1.963], [-3.846, 2.221, -1.963], [-5.77, 5.552, -1.963], [-7.693, -4.442, -1.963], [-1.923, 5.552, -1.963], [-1.923, -1.11, -1.963], [-3.846, 0.0, -1.178], [-5.77, 3.331, -1.178], [-1.923, 3.331, -1.178], [-3.846, 6.662, -1.178], [-5.77, -3.331, -1.178], [-7.693, 0.0, -1.178], [-1.923, 9.993, -1.178], [-3.846, 0.0, 1.178], [-5.77, 3.331, 1.178], [-1.923, 3.331, 1.178], [-3.846, 6.662, 1.178], [-5.77, -3.331, 1.178], [-7.693, 0.0, 1.178], [-1.923, 9.993, 1.178], [-1.923, 1.11, 1.963], [-3.846, 4.442, 1.963], [-7.693, -2.221, 1.963], [-1.923, 7.773, 1.963], [-3.846, -2.221, 1.963], [-5.77, 1.11, 1.963], [-7.693, 4.442, 1.963], [-1.923, 1.11, 4.318], [-3.846, 4.442, 4.318], [-7.693, -2.221, 4.318], [-1.923, 7.773, 4.318], [-3.846, -2.221, 4.318], [-5.77, 1.11, 4.318], [-7.693, 4.442, 4.318], [-7.693, -4.442, 5.104], [-1.923, 5.552, 5.104], [-5.77, -1.11, 5.104], [-7.693, 2.221, 5.104], [-1.923, -1.11, 5.104], [-3.846, 2.221, 5.104], [-5.77, 5.552, 5.104], [-1.848, 5.574, 7.364], [-3.929, 2.238, 7.45], [-5.82, -1.11, 7.458], [-7.714, 2.169, 7.443], [-7.673, -4.478, 7.515], [-5.756, 5.53, 7.529], [-1.93, -1.088, 7.538], [-1.956, 3.346, 8.087], [-3.755, 6.639, 8.197], [-3.929, 0.025, 8.234], [-5.752, -3.322, 8.306], [-9.587, 3.291, 8.336], [-7.697, -0.01, 8.382], [-5.861, 3.311, 8.366], [-2.409, 3.916, 10.284], [-4.899, 0.806, 10.269], [-2.66, 6.284, 10.269], [-9.02, 2.909, 10.632], [-5.734, -3.411, 10.662], [-6.451, 3.004, 10.721], [-7.594, 0.5, 11.088], [-7.186, -2.05, 11.876], [-4.031, 3.618, 11.897], [-2.786, -1.32, 11.919], [-7.96, 4.639, 11.925], [-3.255, 1.206, 11.949], [-1.325, 2.79, 11.967], [-4.334, 6.23, 11.968], [-2.359, 7.882, 12.048], [-5.282, -0.584, 12.072], [-1.875, 5.314, 13.056], [-0.865, 0.37, 13.048], [-4.685, -2.983, 13.106], [-5.657, 1.986, 13.192], [-8.415, 1.472, 13.759], [-7.517, -3.568, 13.852], [-4.802, 4.792, 13.891], [-3.732, -0.2, 13.966], [-2.811, 2.603, 14.32], [-6.67, -0.785, 14.328], [-3.727, 7.577, 14.374], [-7.596, 4.238, 14.486], [-1.343, 6.733, 15.87], [-1.821, 9.231, 15.875], [-3.258, 5.077, 15.902], [-0.875, 4.241, 15.9], [-0.393, 1.739, 15.92], [-7.112, 1.726, 15.931], [-6.15, -3.25, 15.945], [-2.286, 0.083, 15.95], [-4.236, -1.599, 15.953], [-5.667, 5.919, 15.956], [-4.718, 0.91, 15.96], [-5.187, 3.397, 15.958], [-7.595, 4.238, 17.517], [-3.74, 7.569, 17.508], [-6.638, -0.762, 17.502], [-2.782, 2.576, 17.498], [-1.823, 5.355, 18.011], [-5.671, 2.015, 18.044], [-0.854, 0.347, 18.028], [-4.708, -2.974, 18.045], [-8.552, 1.458, 18.552], [-4.702, 4.792, 18.562], [-7.597, -3.533, 18.557], [-3.746, -0.2, 18.57], [-2.304, 3.964, 20.13], [-6.149, 0.631, 20.141], [-1.342, -1.034, 20.14], [-5.187, -4.366, 20.137], [-8.073, -1.033, 20.13], [-4.223, 2.299, 20.143], [-7.112, -6.031, 20.133], [-3.263, -2.698, 20.143], [-2.784, 6.462, 20.132], [-6.629, 3.13, 20.137], [-1.824, 1.467, 20.137], [-5.668, -1.864, 20.139], [-8.554, 1.466, 21.709], [-4.71, 4.796, 21.725], [-7.593, -3.535, 21.701], [-3.744, -0.198, 21.727], [-2.787, 2.585, 22.252], [-6.617, -0.753, 22.239], [-3.755, 7.564, 22.252], [-7.588, 4.238, 22.235], [-1.822, 5.357, 22.759], [-5.664, 2.018, 22.767], [-0.867, 0.352, 22.766], [-4.704, -2.972, 22.773]]}, "structure_relaxed_in_r2scan": {"lattice_angstrom": [[-1.923, 9.993, 0.0], [-7.693, -6.662, 0.0], [2.141, 6.67, 40.003]], "species": ["Zn", "Zn", "Zn", "Zn", "Zn", "Zn", "Zn", "Zn", "Zn", "Zn", "Zn", "Zn", "Hf", "Hf", "Hf", "Hf", "Zn", "Zn", "Zn", "Zn", "Hf", "Hf", "Hf", "Hf", "Si", "Si", "Si", "Si", "Si", "Si", "Si", "Si", "Si", "Zn", "Hf", "Si", "Si", "Si", "Si", "Si", "Si", "Si", "Si", "Si", "Si", "Si", "Si", "Si", "Si", "Si", "Si", "Si", "Si", "Si", "Si", "Si", "Si", "Si", "Si", "Si", "Si", "Si", "Si", "Si", "Si", "Si", "Si", "Si", "Si", "Si", "Si", "Si", "Si", "Si", "Si", "Si", "Si", "Si", "Si", "Si", "Si", "Si", "Si", "Si", "Si", "Si", "Si", "Si", "Si", "Si", "Si", "Si", "Si", "Si", "Si", "Si", "Si", "Si", "Si", "Si", "Si", "Si", "Si", "Si", "Si", "Si", "Si", "Si", "Si", "Si", "Si", "Si", "Si", "Si", "Si", "Si", "Si", "Si", "Si", "Si", "Si", "Si", "Si", "Si", "Si", "Si", "Si", "Si", "Si", "Hf", "Si", "Si", "Si", "Si", "Si", "Si", "Si", "Si", "Si", "Hf", "Hf", "Hf", "Hf", "Zn", "Zn", "Zn", "Zn", "Hf", "Hf", "Hf", "Hf", "Zn", "Zn", "Zn", "Zn", "Zn", "Zn", "Zn", "Zn", "Zn", "Zn", "Zn", "Zn", "Hf", "Hf", "Hf", "Hf", "Zn", "Zn", "Zn", "Zn", "Hf", "Hf", "Hf", "Hf", "Zn", "Zn", "Zn", "Zn", "Zn", "Zn", "Zn", "Zn", "Zn", "Zn", "Zn", "Zn", "Hf", "Hf", "Hf", "Hf", "Zn", "Zn", "Zn", "Zn", "Hf", "Hf", "Hf", "Hf"], "cartesian_positions_angstrom": [[-3.034, 5.322, -15.657], [-5.426, 6.175, -15.61], [-2.552, 2.822, -15.643], [-3.479, 7.835, -15.652], [-4.474, 1.171, -15.626], [-8.314, -2.16, -15.612], [-2.033, 0.323, -15.628], [-5.905, -2.982, -15.563], [-7.34, 4.515, -15.6], [-6.858, 2.004, -15.577], [-6.39, -0.488, -15.55], [-9.256, 2.835, -15.571], [-3.957, -1.312, -14.088], [-8.798, 0.356, -14.038], [-4.968, 3.662, -13.989], [-7.824, -4.68, -14.034], [-3.879, 6.473, -13.583], [-3.02, 1.372, -13.565], [-6.989, -1.903, -13.442], [-7.754, 3.158, -13.466], [-2.146, 4.093, -13.036], [-4.941, -4.001, -12.845], [-5.81, 0.854, -12.746], [-1.11, -0.769, -12.679], [-4.626, 5.061, -11.689], [-3.096, -2.341, -11.677], [-8.167, 1.48, -11.673], [-4.14, 2.547, -11.618], [-5.377, -1.581, -11.633], [-1.404, 1.717, -11.686], [-1.399, 5.99, -11.443], [-3.543, 0.052, -11.064], [-6.743, -5.389, -11.572], [-6.403, 3.441, -10.873], [-7.486, -2.954, -10.712], [-7.024, -0.227, -10.406], [-9.522, 2.834, -10.339], [-3.396, 6.556, -10.374], [-2.414, 3.347, -10.349], [-5.832, -3.355, -8.468], [-3.801, 0.017, -8.495], [-5.852, 3.356, -8.428], [-7.572, 0.022, -8.139], [-3.86, 6.68, -8.113], [-1.95, 3.364, -8.078], [-9.564, 3.312, -8.091], [-3.935, -2.185, -7.553], [-5.663, 1.179, -7.49], [-7.621, -2.22, -7.44], [-7.658, 4.499, -7.452], [-1.941, 1.075, -7.482], [-3.955, 4.433, -7.454], [-1.88, 7.741, -7.412], [-7.693, -2.221, -5.104], [-1.923, 7.773, -5.104], [-5.77, 1.11, -5.104], [-7.693, 4.442, -5.104], [-1.923, 1.11, -5.104], [-3.846, 4.442, -5.104], [-3.846, -2.221, -5.104], [-5.77, -1.11, -4.318], [-7.693, 2.221, -4.318], [-3.846, 2.221, -4.318], [-5.77, 5.552, -4.318], [-7.693, -4.442, -4.318], [-1.923, 5.552, -4.318], [-1.923, -1.11, -4.318], [-5.77, -1.11, -1.963], [-7.693, 2.221, -1.963], [-3.846, 2.221, -1.963], [-5.77, 5.552, -1.963], [-7.693, -4.442, -1.963], [-1.923, 5.552, -1.963], [-1.923, -1.11, -1.963], [-3.846, 0.0, -1.178], [-5.77, 3.331, -1.178], [-1.923, 3.331, -1.178], [-3.846, 6.662, -1.178], [-5.77, -3.331, -1.178], [-7.693, 0.0, -1.178], [-1.923, 9.993, -1.178], [-3.846, 0.0, 1.178], [-5.77, 3.331, 1.178], [-1.923, 3.331, 1.178], [-3.846, 6.662, 1.178], [-5.77, -3.331, 1.178], [-7.693, 0.0, 1.178], [-1.923, 9.993, 1.178], [-1.923, 1.11, 1.963], [-3.846, 4.442, 1.963], [-7.693, -2.221, 1.963], [-1.923, 7.773, 1.963], [-3.846, -2.221, 1.963], [-5.77, 1.11, 1.963], [-7.693, 4.442, 1.963], [-1.923, 1.11, 4.318], [-3.846, 4.442, 4.318], [-7.693, -2.221, 4.318], [-1.923, 7.773, 4.318], [-3.846, -2.221, 4.318], [-5.77, 1.11, 4.318], [-7.693, 4.442, 4.318], [-7.693, -4.442, 5.104], [-1.923, 5.552, 5.104], [-5.77, -1.11, 5.104], [-7.693, 2.221, 5.104], [-1.923, -1.11, 5.104], [-3.846, 2.221, 5.104], [-5.77, 5.552, 5.104], [-1.842, 5.567, 7.359], [-3.92, 2.223, 7.444], [-5.813, -1.115, 7.454], [-7.704, 2.171, 7.443], [-7.657, -4.47, 7.506], [-5.751, 5.526, 7.53], [-1.906, -1.103, 7.538], [-1.947, 3.34, 8.066], [-3.743, 6.625, 8.193], [-3.902, 0.001, 8.214], [-5.744, -3.321, 8.31], [-9.574, 3.303, 8.322], [-7.693, -0.019, 8.355], [-5.845, 3.311, 8.366], [-2.436, 3.915, 10.262], [-4.9, 0.76, 10.225], [-2.604, 6.306, 10.257], [-9.023, 2.981, 10.622], [-5.704, -3.419, 10.663], [-6.403, 2.926, 10.704], [-7.605, 0.502, 11.043], [-7.163, -2.046, 11.866], [-4.06, 3.643, 11.876], [-2.788, -1.318, 11.952], [-7.883, 4.604, 11.948], [-3.252, 1.225, 11.913], [-1.312, 2.785, 11.912], [-4.34, 6.232, 11.912], [-2.339, 7.911, 12.026], [-5.293, -0.544, 12.087], [-1.863, 5.333, 13.015], [-0.883, 0.386, 13.031], [-4.679, -2.984, 13.096], [-5.671, 2.019, 13.199], [-8.42, 1.472, 13.754], [-7.524, -3.577, 13.841], [-4.784, 4.826, 13.875], [-3.731, -0.175, 13.968], [-2.817, 2.609, 14.304], [-6.66, -0.781, 14.339], [-3.717, 7.597, 14.375], [-7.599, 4.236, 14.508], [-1.344, 6.735, 15.865], [-1.831, 9.228, 15.903], [-3.262, 5.086, 15.9], [-0.872, 4.244, 15.891], [-0.404, 1.736, 15.909], [-7.112, 1.728, 15.936], [-6.149, -3.243, 15.939], [-2.302, 0.09, 15.964], [-4.238, -1.591, 15.958], [-5.669, 5.931, 15.946], [-4.714, 0.92, 15.97], [-5.186, 3.407, 15.96], [-7.59, 4.241, 17.548], [-3.75, 7.57, 17.53], [-6.633, -0.772, 17.521], [-2.79, 2.592, 17.513], [-1.829, 5.353, 18.01], [-5.675, 2.019, 18.057], [-0.859, 0.347, 18.045], [-4.712, -2.978, 18.053], [-8.549, 1.46, 18.564], [-4.701, 4.8, 18.581], [-7.609, -3.534, 18.558], [-3.745, -0.175, 18.594], [-2.311, 3.966, 20.153], [-6.157, 0.636, 20.165], [-1.341, -1.039, 20.157], [-5.188, -4.368, 20.161], [-8.079, -1.036, 20.144], [-4.229, 2.301, 20.174], [-7.114, -6.035, 20.157], [-3.269, -2.701, 20.167], [-2.785, 6.461, 20.15], [-6.636, 3.13, 20.168], [-1.825, 1.466, 20.16], [-5.676, -1.866, 20.157], [-8.568, 1.456, 21.76], [-4.72, 4.792, 21.76], [-7.596, -3.544, 21.728], [-3.748, -0.211, 21.772], [-2.791, 2.585, 22.292], [-6.621, -0.754, 22.268], [-3.762, 7.566, 22.284], [-7.596, 4.24, 22.279], [-1.831, 5.362, 22.782], [-5.672, 2.01, 22.801], [-0.877, 0.361, 22.777], [-4.71, -2.971, 22.795]]}}], "notes_on_the_results": {"notes": ["in 1 of its 2 cells the two crystals have mixed, so the interface isn't abrupt: the barrier there is that of the mixed layer found, and not of the contact's own crystal and face, and the interface energy includes the heat of that reaction, as far as this thin cell and short search let it go", "the search could add or remove atoms at the chemical potentials given, as if from a reservoir, and the interface energy includes what that gained; had the two crystals been their only source, with pure elements left over, the same cells would give 0.76 J/m², or less if those elements reacted in turn"]}, "run_times": ["structure search with the learned potential PET-MAD, 2 runs (186 to 199 atoms): 654 to 954 s each on 16 vCPUs (AMD EPYC, Intel Xeon).", "r²SCAN relaxation in our DFT code, 2 runs (186 to 199 atoms): 210 to 376 s each on 16 vCPUs (AMD EPYC, Intel Xeon).", "r²SCAN single point in our DFT code (186 atoms): 5,851 s on 16 vCPUs (Intel Xeon).", "r²SCAN single point in our DFT code (199 atoms): 353 s on 60 vCPUs (Intel Xeon)."]}